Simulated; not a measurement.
{"formula": "Yb2Ni12P7", "space_group": "P-6", "property": "a calculation that gave no result", "of": "relaxed structure and ground state", "method": {"name": "vdW-DF3-opt2", "program": "VASP 6.6.1", "in_general": "The crystal is relaxed with density functional theory in VASP, a plane-wave PAW code, using vdW-DF3-opt2, a nonlocal van der Waals functional, with spin. DFT starts from a learned potential's guess (PET-MAD or PET-OMat) where that lies near the starting structure, and from the starting structure too where the guess goes far. A few collinear magnetic orders are tried wherever a moment survives, and the relaxation keeps the starting symmetry unless such an order lowers it. All this is at 0 K, for perfectly ordered crystals, without zero-point energy, spin–orbit coupling or a Hubbard U. VASP gives the energies, forces and stresses, and our own optimiser moves the atoms and the cell, with the stress corrected for the finite cutoff."}, "notes": ["Its times may leave out other runs that it had begun."], "structure": {"relaxed_in": null, "starting_structure": "a calculated one from the Materials Project", "before_relaxation": {"space_group": "P-6", "cell": {"a": 9.016, "c": 3.658}, "sites": [["Yb", "1a", 0, 0, 0], ["Yb", "1d", "1/3", "2/3", 0.5], ["Ni", "3j", 0.1019, 0.394, 0], ["Ni", "3j", 0.3903, 0.2104, 0], ["Ni", "3k", 0.0469, 0.764, 0.5], ["Ni", "3k", 0.5464, 0.1195, 0.5], ["P", "1e", "2/3", "1/3", 0], ["P", "3j", 0.0746, 0.6274, 0], ["P", "3k", 0.2617, 0.0375, 0.5]]}}, "notes_on_the_results": {"notes": ["The electrons did not reach self-consistency."]}, "run_times": {"this_calculation": ["VASP, vdW-DF3-opt2 single point (21 atoms, 20 k-points, spin-polarised, light settings): 39 min on 32 vCPUs (Intel Xeon).", "The learned potential PET-OMat, finite-difference Hessian to precondition DFT's relaxation (21 atoms): 12 s on 4 vCPUs (AMD EPYC).", "VASP, vdW-DF3-opt2 relaxation, with its SCF unconverged, 2 runs (21 atoms, 128 k-points): 55 to 61 min each on 32 vCPUs (Intel Xeon).", "VASP, check of an input that wasn't run, unfinished: 1 s on 32 vCPUs (Intel Xeon).", "Together these used 83 vCPU-hours."]}}